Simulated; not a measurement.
{"formula": "Rb2U3O8(IO3)4", "space_group": "P-1", "property": "elastic stiffness", "method": {"name": "r²SCAN, from the stresses under strains of about 1% with the atoms relaxed, at 0 K", "program": "dft", "known_error": "In our tests of r²SCAN on semiconductors and insulators without moments, the bulk modulus was typically 6% from the measured one (167 crystals), and the shear modulus 4%, mostly too high (57)."}, "notes": ["The constants are the independent ones, in Voigt's notation, with x along a and y in the plane of a and b.", "The first three moduli are a polycrystal's, as Hill's means of Reuss's and Voigt's bounds, and they give the sound speeds and the Debye temperature. The hydrostatic bulk modulus is a single crystal's, in the limit of zero pressure. The minimum conductivity is Cahill's estimate of what vibrations alone would carry in the same solid fully disordered, at high temperature, and isn't the crystal's.", "An elastically stable crystal can still have unstable vibrations.", "The values leave out spin–orbit coupling.", "The remaining notes are on the crystal's structure and ground state.", "Where empty 5f levels set the gap, that in r²SCAN can be far narrower than a hybrid functional's, and we haven't tested it against measurement.", "With spin–orbit coupling a gap in r²SCAN is usually too narrow, so it needn't be nearer the real one than the gap without."], "caution": "Some of these results are doubtful; see the notes after them.", "structure": {"cell": {"a": 7.079, "b": 8.012, "c": 9.163, "alpha": 91.17, "beta": 104.8, "gamma": 91.85}, "sites": [["Rb", "2i", 0.2449, 0.593, 0.8482], ["U", "1a", 0, 0, 0], ["U", "2i", 0.4508, 0.0798, 0.8063], ["I", "2i", 0.1227, 0.8014, 0.3784], ["I", "2i", 0.2981, 0.3496, 0.4397], ["O", "2i", 0.0491, 0.2131, 0.0686], ["O", "2i", 0.0493, 0.2847, 0.4438], ["O", "2i", 0.1092, 0.1092, 0.7146], ["O", "2i", 0.099, 0.6009, 0.2854], ["O", "2i", 0.2278, 0.9147, 0.2391], ["O", "2i", 0.3089, 0.9845, 0.9858], ["O", "2i", 0.3506, 0.5228, 0.5746], ["O", "2i", 0.426, 0.87, 0.7267], ["O", "2i", 0.4309, 0.1882, 0.5581], ["O", "2i", 0.4724, 0.2932, 0.8782]], "relaxed_in": "r²SCAN", "starting_structure": "a measured one from the Crystallography Open Database"}, "values": {"bulk_modulus_GPa": 21.5, "shear_modulus_GPa": 15.6, "young_modulus_GPa": 37.6, "poisson_ratio": 0.21, "elastically_stable": true, "elastic_constants_GPa": {"C11": 89.2, "C12": 9.0, "C13": 14.4, "C22": 28.2, "C23": 11.7, "C33": 35.3, "C44": 17.1, "C55": 19.4, "C66": 15.1, "C14": -4.5, "C15": -6.0, "C16": 4.6, "C24": -2.7, "C25": 7.2, "C26": -8.4, "C34": -4.9, "C35": -1.3, "C36": -0.2, "C45": -1.0, "C46": 1.0, "C56": -4.0}, "density_g_per_cm3": 5.67, "hydrostatic_bulk_modulus_GPa": 18.1, "bulk_modulus_bounds_GPa": [18.1, 24.8], "shear_modulus_bounds_GPa": [12.9, 18.2], "universal_anisotropy_index": 2.4, "bulk_over_shear_modulus": 1.38, "young_moduli_along_x_y_z_GPa": [76.8, 17.3, 27.3], "linear_compressibilities_along_x_y_z_per_TPa": [4.32, 34.7, 16.3], "longitudinal_sound_speed_km_per_s": 2.73, "transverse_sound_speed_km_per_s": 1.66, "mean_sound_speed_km_per_s": 1.83, "debye_temperature_K": 211, "minimum_lattice_thermal_conductivity_W_per_m_K": 0.5}, "ground_state": {"method": "r²SCAN", "program": "dft", "energy_above_hull_meV_per_atom": 0, "magnetic_order": "none"}, "notes_on_the_results": {"notes": ["The crystal is so anisotropic that its polycrystal's moduli are only a rough guide."]}, "run_times": {"this_property": ["r²SCAN relaxation in a fixed cell for the elastic constants, 13 runs (29 atoms, 40 k-points): from 44 s (5 steps) to 73 s (8 steps) on 16 vCPUs (AMD EPYC), summing to 13 min."]}}